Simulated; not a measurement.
{"formula": "MgGa2Se2S2", "space_group": "R-3m", "property": "point defect", "of": {"defect": "Ga vacancy"}, "method": {"name": "HSE06 supercell at one k-point, with the atoms held where r²SCAN+rVV10 left them after a search in PBEsol, and corrected for its size", "program": "VASP 6.6.1, with our DFT code for the band gap and the permittivities, and pydefect 0.10.1 for the correction"}, "notes": ["Charges from +3 to −3 were calculated, in a supercell of 49 atoms whose images lie 10.1 Å apart. There, at one mean-value k-point, away from Γ, VASP relaxed 45 defect structures with PBEsol, and then, with r²SCAN+rVV10, the best at each charge that the defect held. A relaxation stops, often at its first step in the second functional, once it is predicted to gain under 4 meV more in the first or 8 meV in the second, and that gain is counted. One that runs out of steps may have up to 50 meV left. The size correction (after Kumagai and Oba) uses a static permittivity of 6.6 to 10.4 by axis.", "VASP then ran HSE06 on six of the defect's structures and on the perfect cell, with the atoms held. Those are the states that were stable in r²SCAN or might become so, and the hybrid hasn't tested any other charge. The valence-band top is the perfect cell's highest level, moved by r²SCAN's step from its k-point to the true top, and the gap of 2.4 eV is HSE06's by our DFT code.", "Only the nearest neighbours are listed, so longer bonds may be left out.", "The remaining notes are on the crystal's structure and ground state.", "The gap in r²SCAN+rVV10 is typically 20 to 30% too narrow, by our tests."], "caution": "Some of these results are doubtful; see the notes after them.", "structure": {"cell": {"a": 3.806, "c": 37.604}, "sites": [["Mg", "3a", 0, 0, 0], ["Ga", "6c", 0, 0, 0.2401], ["Se", "6c", 0, 0, 0.1227], ["S", "6c", 0, 0, 0.2982]], "relaxed_in": "r²SCAN+rVV10", "starting_structure": "a calculated one, made by putting other elements into a structure from the Materials Project or the Crystallography Open Database and relaxing it with the learned potential PET-OMat"}, "values": {"host_band_gap_eV": 2.38, "stable_charges": [2, 1, -1, -3], "transition_levels": [{"charges": "+2/+1", "above_valence_band_eV": 0.0, "below_conduction_band_eV": 2.38}, {"charges": "+1/-1", "above_valence_band_eV": 1.17, "below_conduction_band_eV": 1.21}, {"charges": "-1/-3", "above_valence_band_eV": 2.0, "below_conduction_band_eV": 0.38}]}, "ground_state": {"method": "r²SCAN+rVV10", "program": "our DFT code", "energy_above_hull_meV_per_atom": 0, "magnetic_order": "none"}, "notes_on_the_results": {"notes": ["As the Fermi level rises through the gap, the defect's charge goes from +2 to +1, then −1, then −3. (+2/+1) lies 0.00 eV above the valence-band top and 2.38 eV below the conduction-band bottom. (+1/−1) lies 1.17 eV above the valence-band top and 1.21 eV below the conduction-band bottom. It takes more than one electron at once (negative U), and there the charge 0 lies 0.56 eV higher. (−1/−3) lies 2.00 eV above the valence-band top and 0.38 eV below the conduction-band bottom. It takes more than one electron at once (negative U), and there the charge −2 lies 0.16 eV higher.", "Counting from the valence-band top, the study from r²SCAN+rVV10's energies, in the same gap, has (+2/+1) at 0.04 eV; (+1/−1) at 1.06 eV; (−1/−3) at 1.87 eV.", "At a charge of −3, its nearest S (at first 2.18 Å away) moves about 0.05 Å inwards, and its 3 nearest Se (at first 2.46 Å away) move about 0.05 Å outwards. At a charge of −1, one Se atom nearby moves 1.2 Å towards the site, and then has 1 S at 2.24 Å and 2 Ga at 2.55 Å. At a charge of +1, one S atom nearby moves 1.9 Å, into the empty site, and then has 2 Se at 2.26 Å. At a charge of +2, with one unpaired electron and 86% of the atoms' spin on one Se and one S, one S atom nearby moves 2.1 Å, into the empty site, and then has 2 Se at 2.26 Å.", "At a charge of −1 or above, the vacancy's holes can bond the anions around it in many ways. So further starting structures brought those anions together, or moved one towards the empty site. The most promising new structures, if any, were also relaxed in r²SCAN+rVV10, and count where it finds them clearly lower. A still lower one isn't ruled out. That near the valence-band top, and at so high a charge, (+2/+1) may not lie in the gap at all, given the error of the correction for the cell's size."], "on_the_method": {"known_error": "This sort of defect wasn't checked systematically, but donors' levels deeper than 0.1 eV were 0.3 eV from measured ones on average, and anion vacancies' 0.5 eV."}}, "run_times": {"this_property": ["Our DFT code, r²SCAN single point, 2 runs (7 atoms): 6 s (100 k-points) and 8 s (256 k-points) on 4 vCPUs (AMD EPYC).", "Our DFT code, r²SCAN single point with band energies, 2 runs (7 atoms, 100 k-points): 6 s (bands at 3 k-points) and 10 s (bands at 59 k-points) on 4 vCPUs (AMD EPYC).", "Our DFT code, HSE06 single point with band energies (7 atoms, 100 k-points, bands at 2 k-points): 6.7 min on 16 vCPUs (AMD EPYC).", "Our DFT code, r²SCAN single point with band energies (7 atoms, 128 k-points, bands at 4 k-points): 10 s on 4 vCPUs (Intel Xeon).", "Our DFT code, r²SCAN DFPT Γ-point phonons, permittivity and Born charges with their ground state (7 atoms, 98 k-points, further k-points of its own for the field's response): 14 s on 16 vCPUs (AMD EPYC).", "pydefect, finite-size charge corrections, 55 runs: 2 to 3 s each on 4 vCPUs (AMD EPYC), summing to 1.9 min.", "Its runs, timed or not, include those on the perfect crystal, and the semilocal search for the defect's structures."]}}